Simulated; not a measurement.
{"formula": "ZnInGaO4", "crystal": "ordered InGaZnO4", "space_group": "R3m", "property": "how much a point defect lowers the lattice thermal conductivity", "of": {"defect": "V on Zn's site", "site": "3a (0, 0, -0.0004)", "charge": 1, "unpaired_electrons": 2, "guest's_distance_from_that_site_in_r²SCAN_Å": 0.13, "masses_amu": {"V": 50.9, "Zn": 65.4}, "1e20_per_cm3_as_percent_of_the_atoms": 0.12}, "series": ["Defects on Zn's site in ordered InGaZnO4, at a charge of +1, as scatterers of heat", "V on Zn's site in ordered InGaZnO4, at each charge, as a scatterer of heat", "V on Zn's site in different crystals, at a charge of +1, as a scatterer of heat"], "method": {"programs": "VASP 6.6.1 for the forces, phono3py 4.13 for three-phonon scattering and the Boltzmann equation, FourPhonon 1.3 for four-phonon scattering, and our own scripts for the sum over the three lowest branches, isotope scattering (by Tamura's formula), relaxations, force constants and T-matrix", "steps": ["The defect's spin and starting structure were taken from a separate search of ours in VASP, among several structures.", "It was relaxed in r²SCAN in supercells of 63 and 175 sites, and from r²SCAN's structure in HSE06 and in PBEsol in 63, each at that method's own lattice constants, in a uniform background charge, with its spin held. Its distances and stretching constants are given for the large supercell in r²SCAN, and for the small one in the other two. ", "In each of those, force constants were calculated for the guest and its first neighbours, and for any far-moved or spin-bearing atoms and their neighbours, by moves of ±0.02 Å, with symmetry used for equivalent atoms. In r²SCAN's small supercell that was done for the nearest 15 atoms, out to about the second neighbours, and every method takes the outer ones' part from there. HSE06 and PBEsol take the change from the small supercell to the large one from r²SCAN. Further out, to about 9 Å, the change in the force constants comes from the defect's strain and the pure crystal's third-order constants.", "Each phonon's rate of scattering is the T-matrix's, which holds to all orders for one defect in an endless crystal (after Mingo and others, 2010). It's averaged over the defect's orientations, multiplied by the concentration, and added to the phonon's other rates. A rate that is given for a frequency is a weighted mean over the phonons within about 12% of it, each scaled to it as the fourth power (or within about 20% and as the square, for the pure crystal's). So near a sharp resonance it can be far from the rate at that very frequency. Mass and bonds interfere, so their separate parts don't add up to the whole. A resonance here is a frequency at which one scattering channel's phase shift rises through an odd multiple of π/2, where that channel scatters as strongly as it can. It may be sharp or very broad, and is counted only if the shift goes on by at least 0.1π before it falls back. The shifts are found with the crystal's spectrum smoothed over about 0.2% of its highest frequency, so a resonance that needs a sharper feature of that spectrum, such as a flat band's edge, isn't counted. In 200 tests on coarser grids of frequencies and wavevectors, 96% gave the same result within 3%. In the others the lowest resonance moved by up to 60%, or was found on only one grid.", "The pure crystal was relaxed in each method, at 0 K and with no thermal expansion. HSE06's was relaxed in r²SCAN with the hybrid's change in the forces and stress added, as found in a supercell of 63 atoms.", "Its harmonic force constants come from moving each atom by ±0.02 Å, in r²SCAN in a supercell of 224 atoms. HSE06's and PBEsol's are those, plus the method's own difference from r²SCAN in 63 atoms. Each supercell has one k-point, away from Γ, and a cutoff of 420 eV. The dipoles' long-range part has VASP's Born charges in PBEsol, and the electronic permittivity in r²SCAN from our DFT code. It's multiplied by 1.07 in HSE06 and 0.89 in PBEsol, as fitted to their distant force constants.", "Its third- and fourth-order constants were fitted to the forces in small, randomly shaken supercells, in r²SCAN and in PBEsol. HSE06 has no fit of its own. It takes r²SCAN's, with the third order multiplied by 0.97, the ratio of the two methods' cubic forces in one shaken supercell.", "The conductivity is the lattice's alone, with three-phonon, four-phonon and natural isotope scattering, and is a mean over directions unless one is named. Relaxation times were summed over a mesh of 4,761 wavevectors, except in the three lowest branches, which our own script summed over 6,000 distinct ones that crowd towards Γ. There the three- and four-phonon rates are interpolated, with the three-phonon ones near Γ calculated on meshes two and four times as fine. For longer waves than were calculated, both are taken to fall as the square of the frequency. What the full solution of the Boltzmann equation adds to the relaxation times' result was taken from a mesh of 729 wavevectors, and the tunnelling between branches was added."], "known_error": "This method missed our pass mark against measurements at 300 K. For 11 impurities that give few free carriers, r²SCAN's added thermal resistivity is typically off by a factor of 1.6, either way, where the mark was 1.5. The worst three are off by 2.5 to 3, and the conductivity itself typically by 22%. Of 21 pairs of their samples that differ clearly, 15 are in the right order. A twelfth impurity gave no result. No oxide is in that check. It's much worse for dopants that give free carriers. For five in Si, 3C-SiC and GaN, the measured added resistivity is typically four times r²SCAN's, and can be far more, probably because the carriers' own scattering is left out. So these values aren't those of a crystal with that many free carriers. The change in the force constants is cut off beyond the nearest atoms, in every method alike. Against r²SCAN's own forces for a frozen sound wave, on ten dopants, that put the bonds' part of the scattering off by about 10% in the middle of the acoustic band, and by a typical factor of 1.5 (2.7 at worst) at the lowest frequencies tested, either way. Against published calculations of 12 defects, r²SCAN's added resistivity is within 40% for nine. For three shallow dopants it's about two to four times smaller than theirs, which we haven't explained."}, "results": {"r²SCAN": {"mean_conductivity_at_300_K_without_free_carriers_W_per_m_K": {"pure": 24.6, "1e17 per cm³": 24.6, "1e18 per cm³": 24.6, "1e19 per cm³": 24.5, "1e20 per cm³": 23.4, "1e21 per cm³": 18.6}, "defects_per_cm3_that_lower_it_by": {"a tenth": 2.4e+20, "half": "over 1e21"}, "with_1e20_defects_per_cm3": {"fall_at_300_K_percent": 4.8, "added_thermal_resistivity_at_300_K_m_K_per_kW": 2.1, "conductivity_at_300_K_with_part_of_the_scattering_W_per_m_K": {"the change of mass alone": 24.4, "the change of the bonds alone": 23.7}, "other_conductivities_W_per_m_K": {"across c, at 300 K": {"pure": 27.8, "with_defects": 26.3}, "along c, at 300 K": {"pure": 18.2, "with_defects": 17.8}, "at 200 K": {"pure": 43.5, "with_defects": 40.2}, "at 400 K": {"pure": 17.2, "with_defects": 16.6}, "at 600 K": {"pure": 10.6, "with_defects": 10.4}, "with boundaries that limit free paths to 20 nm, at 300 K": {"pure": 5.76, "with_defects": 5.42}, "with boundaries that limit free paths to 100 nm, at 300 K": {"pure": 10.4, "with_defects": 9.65}, "with boundaries that limit free paths to 1000 nm, at 300 K": {"pure": 17.0, "with_defects": 15.9}}, "below_which_half_of_the_heat_is_carried_by_relaxation_times_at_300_K": {"frequency_THz": {"pure": 1.7}, "free_path_nm": {"pure": 180}}, "mean_scattering_rates_of_phonons_at_300_K_per_ns": {"0.5 THz": {"by_the_defects": 0.0017, "by_their_mass_alone": 0.00026, "by_their_bonds_alone": 0.0014, "in_the_pure_crystal": 1.8}, "1 THz": {"by_the_defects": 0.039, "by_their_mass_alone": 0.0045, "by_their_bonds_alone": 0.034, "in_the_pure_crystal": 8.0}, "1.5 THz": {"by_the_defects": 0.36, "by_their_mass_alone": 0.027, "by_their_bonds_alone": 0.31, "in_the_pure_crystal": 21}, "2 THz": {"by_the_defects": 1.3, "by_their_mass_alone": 0.1, "by_their_bonds_alone": 1.1, "in_the_pure_crystal": 37}, "3 THz": {"by_the_defects": 21, "by_their_mass_alone": 1.3, "by_their_bonds_alone": 20, "in_the_pure_crystal": 130}, "4 THz": {"by_the_defects": 19, "by_their_mass_alone": 4.6, "by_their_bonds_alone": 15, "in_the_pure_crystal": 170}}}, "lowest_resonance": {"frequency_THz": 3.0}, "the_guest's_neighbours": [{"to": "3 O", "distance_Å": 1.93, "stretching_constant_eV_per_Å2": 10.0}, {"to": "1 O", "distance_Å": 1.99, "stretching_constant_eV_per_Å2": 5.5}, {"to": "1 O", "distance_Å": 2.21, "stretching_constant_eV_per_Å2": 0.8}], "Zn's_neighbours_in_the_pure_crystal": [{"to": "1 O", "distance_Å": 1.97, "stretching_constant_eV_per_Å2": 5.5}, {"to": "3 O", "distance_Å": 2.0, "stretching_constant_eV_per_Å2": 4.9}, {"to": "1 O", "distance_Å": 2.52, "stretching_constant_eV_per_Å2": -0.7}], "principal_stiffnesses_against_moving_that_atom_alone_eV_per_Å2": {"V": [17.1, 23.3, 23.3], "Zn in the pure crystal": [10.4, 10.4, 11.0]}}, "HSE06": {"mean_conductivity_at_300_K_without_free_carriers_W_per_m_K": {"pure": 25.5, "1e17 per cm³": 25.5, "1e18 per cm³": 25.5, "1e19 per cm³": 25.4, "1e20 per cm³": 24.3, "1e21 per cm³": 19.4}, "defects_per_cm3_that_lower_it_by": {"a tenth": 2.6e+20, "half": "over 1e21"}, "with_1e20_defects_per_cm3": {"fall_at_300_K_percent": 4.6, "added_thermal_resistivity_at_300_K_m_K_per_kW": 1.9, "conductivity_at_300_K_with_part_of_the_scattering_W_per_m_K": {"the change of mass alone": 25.2, "the change of the bonds alone": 24.6}, "other_conductivities_W_per_m_K": {"across c, at 300 K": {"pure": 28.7, "with_defects": 27.2}, "along c, at 300 K": {"pure": 19.1, "with_defects": 18.6}, "at 200 K": {"pure": 44.8, "with_defects": 41.5}, "at 400 K": {"pure": 17.8, "with_defects": 17.2}, "at 600 K": {"pure": 11.0, "with_defects": 10.8}, "with boundaries that limit free paths to 20 nm, at 300 K": {"pure": 5.88, "with_defects": 5.54}, "with boundaries that limit free paths to 100 nm, at 300 K": {"pure": 10.7, "with_defects": 9.94}, "with boundaries that limit free paths to 1000 nm, at 300 K": {"pure": 17.4, "with_defects": 16.3}}, "below_which_half_of_the_heat_is_carried_by_relaxation_times_at_300_K": {"frequency_THz": {"pure": 1.7}, "free_path_nm": {"pure": 180}}, "mean_scattering_rates_of_phonons_at_300_K_per_ns": {"0.5 THz": {"by_the_defects": 0.0015, "by_their_mass_alone": 0.00024, "by_their_bonds_alone": 0.0012, "in_the_pure_crystal": 1.7}, "1 THz": {"by_the_defects": 0.035, "by_their_mass_alone": 0.0041, "by_their_bonds_alone": 0.03, "in_the_pure_crystal": 8.2}, "1.5 THz": {"by_the_defects": 0.32, "by_their_mass_alone": 0.024, "by_their_bonds_alone": 0.28, "in_the_pure_crystal": 20}, "2 THz": {"by_the_defects": 1.2, "by_their_mass_alone": 0.087, "by_their_bonds_alone": 1.1, "in_the_pure_crystal": 35}, "3 THz": {"by_the_defects": 22, "by_their_mass_alone": 0.99, "by_their_bonds_alone": 21, "in_the_pure_crystal": 120}, "4 THz": {"by_the_defects": 17, "by_their_mass_alone": 4.5, "by_their_bonds_alone": 13, "in_the_pure_crystal": 170}}}, "lowest_resonance": {"frequency_THz": 3.1}, "the_guest's_neighbours": [{"to": "3 O", "distance_Å": 1.92, "stretching_constant_eV_per_Å2": 10.1}, {"to": "1 O", "distance_Å": 2.0, "stretching_constant_eV_per_Å2": 4.9}, {"to": "1 O", "distance_Å": 2.22, "stretching_constant_eV_per_Å2": 0.1}], "Zn's_neighbours_in_the_pure_crystal": [{"to": "1 O", "distance_Å": 1.98, "stretching_constant_eV_per_Å2": 5.2}, {"to": "3 O", "distance_Å": 2.0, "stretching_constant_eV_per_Å2": 4.9}, {"to": "1 O", "distance_Å": 2.54, "stretching_constant_eV_per_Å2": -0.8}], "principal_stiffnesses_against_moving_that_atom_alone_eV_per_Å2": {"V": [16.6, 24.1, 24.1], "Zn in the pure crystal": [10.7, 10.7, 10.9]}}, "PBEsol": {"no_result": "Relaxed in PBEsol, in the small supercell, its highest filled level lies only 0.06 eV below the lowest empty one of that spin. Its vibrations would then mix those levels, which force constants don't describe."}}, "agreement": "At 300 K, 1e20 of these defects per cm³ lower the mean conductivity by 4.8% in r²SCAN and 4.6% in HSE06. So the methods agree closely on the added resistivity, whose largest value is 1.09 times the smallest. Beside that of the Zn that it replaces, the guest's mean stiffness is 100% higher in r²SCAN and 100% higher in HSE06. In r²SCAN and HSE06 the change of the bonds alone scatters more than that of mass. The lowest resonance is at 3.0 THz in r²SCAN and 3.1 THz in HSE06.", "structure": {"host": {"cell_in_Å": {"r²SCAN": {"a": 3.317, "c": 25.809}, "HSE06": {"a": 3.313, "c": 25.837}, "PBEsol": {"a": 3.317, "c": 25.791}}, "sites_in_r²SCAN": [["Zn", "3a", 0.0, 0.0, -0.0004], ["In", "3a", 0.0, 0.0, 0.2153], ["Ga", "3a", 0.0, 0.0, 0.4313], ["O", "3a", 0.0, 0.0, 0.0973], ["O", "3a", 0.0, 0.0, 0.3548], ["O", "3a", 0.0, 0.0, 0.507], ["O", "3a", 0.0, 0.0, 0.9232]], "starting_structure": "a calculated one from the Materials Project"}, "the_guest's_place_in_r²SCAN_as_fractions_of_the_cell": [0.0, 0.0, 0.005], "nearby_atoms_in_r²SCAN_in_Å_from_the_guest_with_x_along_a_and_y_in_the_plane_of_a_and_b": [["V", 0.0, 0.0, 0.0], ["O", -1.64, -0.94, 0.4], ["O", 0.0, 1.89, 0.4], ["O", 1.64, -0.94, 0.4], ["O", 0.0, 0.0, -1.99], ["O", 0.0, 0.0, 2.21], ["Ga", -1.68, -0.97, 2.44], ["Ga", 0.0, 1.94, 2.44], ["Ga", 1.68, -0.97, 2.44], ["Zn", 1.67, -2.92, -0.14], ["Zn", 1.69, 2.91, -0.14], ["Zn", -1.69, 2.91, -0.14], ["Zn", 3.36, 0.01, -0.14], ["Zn", -3.36, 0.01, -0.14], ["Zn", -1.67, -2.92, -0.14]]}, "notes": {"on all the methods": ["These values are for this defect alone, spread at random, with no clusters or precipitates. The higher concentrations may be far more than the crystal can dissolve.", "A charged defect comes with free carriers or with other defects that balance its charge, and their own scattering is left out, as is any heat that carriers conduct. For a shallow dopant, the free carriers can scatter more than the dopant does.", "The charge's pull on the ions is included only within the supercell. In 16 tests in r²SCAN, carrying it on to 11 Å by Coulomb's law typically raised the added resistivity by about 10% (from −4 to +21%), so it's probably a little low here, unless other charges screen that pull. The rates at the lowest frequencies typically rose by half, and at most nearly threefold, while some others fell. In 56 more tests it moved the lowest resonance by over 10% in about a tenth, and at most by a factor of two.", "Scattering by the defect's spin, or by its hopping between equivalent distortions, is left out.", "In r²SCAN the defect has less symmetry in the small supercell than in the large one. So where HSE06 and PBEsol split neighbours or stiffnesses that are alike in r²SCAN, that's probably their small supercell's doing.", "Spin–orbit coupling is left out.", "In r²SCAN, the added resistivity at 1e20 per cm³ changes by 0.17% without the finest mesh of wavevectors, by relaxation times, and by 1.4% if the second neighbours' own force constants come from the strain alone.", "The real material's atoms are disordered, which scatters phonons strongly. This ordered model conducts much better, so a defect lowers its conductivity by a larger share.", "The pure crystal's own force constants and scattering rates were calculated once beforehand, in 1,491 core-hours, which the runs below leave out.", "VASP prints its BRMIX warning once in a charged cell's first, rough run, since that starts from neutral atoms' density. That one is harmless."]}, "run_times": ["r²SCAN relaxation in VASP (63 atoms): 1,642 s on 16 vCPUs (AMD EPYC).", "r²SCAN force constants in VASP, 5 runs (63 atoms): 1,867 to 2,828 s each on 16 vCPUs (AMD EPYC).", "the change in the force constants, and the supercell's stability, 3 runs: 2 s each on 4 vCPUs (AMD EPYC).", "r²SCAN relaxation in VASP (175 atoms): 2,809 s on 32 vCPUs (AMD EPYC).", "r²SCAN force constants in VASP, 4 runs (175 atoms): 4,590 to 5,112 s each on 32 vCPUs (Intel Xeon).", "the T-matrix, and the Boltzmann equation in phono3py, 2 runs: 210 to 301 s each on 16 vCPUs (AMD EPYC, Intel Xeon).", "the scattering's phase shifts, for any resonances, 2 runs: 59 to 78 s each on 16 vCPUs (AMD EPYC, Intel Xeon).", "HSE06 relaxation in VASP (63 atoms): 1,838 s on 32 vCPUs (AMD EPYC).", "HSE06 single point, with the orbitals' phases, in VASP (63 atoms): 728 s on 32 vCPUs (Intel Xeon).", "HSE06 force constants in VASP, 5 runs (63 atoms): 2,134 to 4,221 s each on 32 vCPUs (AMD EPYC, Intel Xeon).", "PBEsol relaxation in VASP (63 atoms): 1,244 s on 16 vCPUs (AMD EPYC)."]}